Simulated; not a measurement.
{"formula": "La3Mg2Sb3O14", "space_group": "R-3m", "property": "relaxed structure and formation energy", "method": {"name": "r²SCAN", "program": "dft", "known_error": "On oxides and halides in our tests, it missed measured formation enthalpies by 0.07 eV per atom and volumes by 1% on average. Its competing phases and elements may have used any of our builds. Put on one zero, their energies agreed within 0.13 meV per atom in nine of ten, but about one magnetic run in fifty ended in another state."}, "notes": ["The values with spin–orbit coupling rest on a further run, with no atom moved. All the others leave it out.", "The hull is built from a list of measured and predicted phases of these elements, in the same method. Most of those were relaxed by a learned potential and then loosely by DFT, which in a few left the potential's cell as it was.", "A label such as Mg1 counts that element's sites, in the structure's order.", "The gap in r²SCAN is typically 20 to 30% too narrow, by our tests."], "caution": "Some of these results are doubtful; see the notes after them.", "structure": {"cell": {"a": 7.497, "c": 17.744}, "sites": [["La", "9d", 0.5, 0, 0.5], ["Mg", "3a", 0, 0, 0], ["Mg", "3b", 0, 0, 0.5], ["Sb", "9e", 0.5, 0, 0], ["O", "6c", 0, 0, 0.111], ["O", "18h", 0.1327, 0.8673, 0.687], ["O", "18h", 0.1422, 0.8578, 0.4413]], "relaxed_in": "r²SCAN", "before_relaxation": {"source": "a calculated one from the Open Quantum Materials Database", "space_group": "R-3m", "cell": {"a": 7.486, "c": 17.712}, "sites": [["La", "9d", 0.5, 0, 0.5], ["Mg", "3a", 0, 0, 0], ["Mg", "3b", 0, 0, 0.5], ["Sb", "9e", 0.5, 0, 0], ["O", "6c", 0, 0, 0.1113], ["O", "18h", 0.1347, 0.8653, 0.6876], ["O", "18h", 0.1421, 0.8579, 0.4424]]}}, "values": {"formation_energy_eV_per_atom": -2.676, "energy_above_hull_meV_per_atom": 7, "cohesive_energy_eV_per_atom": 5.52, "band_gap_eV": 3.66, "gap_is_direct": true, "least_direct_gap_eV": 3.66, "density_g_per_cm3": 6.08, "volume_Å3_per_atom": 13.09, "magnetic_order": "none", "formation_energy_with_spin_orbit_eV_per_atom": -2.67, "band_gap_with_spin_orbit_eV": 3.6, "least_direct_gap_with_spin_orbit_eV": 3.6, "dimensions_of_bonding": 3, "is_polar": false, "nearest_neighbours_Å": {"Sb–O": 1.94, "Mg–O": 1.97, "La–O": 2.38}, "neighbours": {"La": "8 O (2 at 2.38, 4 at 2.56 and 2 at 2.63 Å)", "Mg1": "8 O (2 at 1.97 and 6 at 2.63 Å, the nearest two 180° apart)", "Mg2": "6 O at 2.12 Å [MgO₆ octahedron, angles 82 to 98°]", "Sb": "6 O (2 at 1.94 and 4 at 2.01 Å) [SbO₆ octahedron, angles 84 to 96°]", "O1": "1 Mg at 1.97 Å and 3 La at 2.38 Å", "O2": "2 Sb at 2.01 Å (137° apart), 1 Mg at 2.63 Å and 1 La at 2.63 Å", "O3": "1 Sb at 1.94 Å, 1 Mg at 2.12 Å and 2 La at 2.56 Å"}, "shortest_distances_of_other_pairs_Å": {"La–Mg": 3.66, "La–Sb": 3.66, "Mg–Sb": 3.66, "La–La": 3.75, "Sb–Sb": 3.75}, "lowest_mixture_of_other_formulas": [{"formula": "LaSbO4", "space_group": "P2_1/c", "share_of_atoms": 0.409, "formation_energy_eV_per_atom": -2.58, "structure_is_from": "the Materials Project"}, {"formula": "Mg4Sb2O9", "space_group": "P-3c1", "share_of_atoms": 0.341, "formation_energy_eV_per_atom": -2.375, "structure_is_from": "Alexandria"}, {"formula": "La3SbO7", "space_group": "Cmcm", "share_of_atoms": 0.25, "formation_energy_eV_per_atom": -3.158, "structure_is_from": "the Materials Project"}], "energy_above_that_mixture_meV_per_atom": -21}, "notes_on_the_results": {"notes": ["A learned potential took the relaxation's first steps, and DFT finished it. Its relaxation looked for no distortion of lower symmetry, except any that an order of spins or orbitals brings. A separate calculation of its harmonic phonons, in the same method, gave an imaginary mode. That may mean that the crystal would distort at 0 K. These values are for the structure as given.", "Through its 8 O, La shares edges with 4 La, 4 Mg and 4 Sb. Through its 8 O, Mg1 shares edges with 6 La and 6 Sb. Through its 6 O, Mg2 shares edges with 6 La, and corners with 6 Sb. Through its 6 O, Sb shares edges with 4 La and 2 Mg, and corners with 2 Mg and 4 Sb (Sb–O–Sb 137°).", "The formation energy is relative to double hcp La, hcp Mg, rhombohedral Sb and O₂ molecules.", "The crystal lies 7 meV per atom above another structure of this formula, one from our own calculations in space group Cm. That structure has a formation energy of −2.682 eV per atom and 13.1 Å³ per atom, and is listed with 22 atoms in its primitive cell. On its own mesh of k-points, that structure's gap is 3.5 eV in r²SCAN.", "The relaxed crystal is itself among the listed phases, one from OQMD.", "No moments survive from a start with parallel spins.", "The band gap is direct, at Γ."]}, "run_times": {"relaxation_and_ground_state": ["The learned potential PET-MAD, first guess at the structure, which DFT may not use (22 atoms): 12 s on 4 vCPUs (AMD EPYC).", "r²SCAN single point, 3 runs (22 atoms): from 9 s (3×3×3 k-mesh) to 16 s (5×5×5 k-mesh) on 4 vCPUs (AMD EPYC), summing to 39 s.", "r²SCAN relaxation (22 atoms, 3×3×3 k-mesh, 5 steps): 16 s on 4 vCPUs (AMD EPYC).", "r²SCAN single point with band energies (22 atoms, 50 k-points, bands at 32 k-points): 11 s on 16 vCPUs (AMD EPYC).", "r²SCAN single point with band energies (22 atoms, 50 k-points, bands at 6 k-points): 14 s on 4 vCPUs (AMD EPYC).", "r²SCAN+SOC single point with band energies (22 atoms, 3×3×3 k-mesh, bands at 8 k-points): 12 s on 16 vCPUs (AMD EPYC).", "Together these used 12 vCPU-minutes."]}}